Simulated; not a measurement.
{"formula": "YbCd", "space_group": "Pm-3m", "property": "surface energy and work function", "of": {"face": "(1 0 0)", "terminations": ["Yb, with Cd at 1.87 Å beneath it as cut", "Cd, with Yb at 1.87 Å beneath it as cut"]}, "method": {"name": "r²SCAN on a slab", "program": "dft", "known_error": "In our r²SCAN tests, work functions were 0.2 eV too low on average and up to 0.7 (37 faces of 16 crystals), and five elements' mean surface energies within 21% of measurement; compounds' are untested."}, "notes": ["The surface stress is rough: in our test on one face of a metal, it went from 0.8 to 1.9 N/m with the mesh and the thickness.", "The cut breaks 28.6 Yb–Cd (3.24 Å), 7.1 Cd–Cd (3.74 Å) and 7.1 Yb–Yb (3.74 Å) bonds per nm², for the two new faces together.", "The slab's two sides differ, so its energy and stress are their means, and any pair of numbers is in the order of the terminations.", "The slab is bare and stoichiometric. A learned potential (PET-OMat) chose its cut and starting positions, from which r²SCAN relaxed it, with its middle held. A reconstruction may have been missed, and no other thickness was tried.", "The values leave out spin–orbit coupling.", "The remaining notes are on the crystal's structure and ground state.", "r²SCAN binds trivalent Yb too weakly, by about 0.6 eV for each Yb atom beyond its usual error, and divalent YbCl₂ by 0.4, in our tests against measurement. It also puts Yb's filled 4f levels too high, which narrows the gap of a compound of divalent Yb or closes it."], "caution": "The crystal's structure or ground state is in some doubt; see the notes after the results.", "structure": {"cell": {"a": 3.743}, "sites": [["Yb", "1a", 0, 0, 0], ["Cd", "1b", 0.5, 0.5, 0.5]], "relaxed_in": "r²SCAN", "starting_structure": "a calculated one from the Materials Project", "slab": {"atoms": 8, "thickness_A": 15.0, "surface_cell": {"a": 3.74, "b": 3.74, "gamma": 90.0}}}, "values": {"mean_surface_energy_J_per_m2": 0.99, "work_function_eV": [3.03, 3.81], "mean_tensile_surface_stress_averaged_over_directions_N_per_m": 0.7, "outer_atoms_move_out_from_slab_middle_A": [{"Yb": -0.05}, {"Cd": 0.01}]}, "ground_state": {"method": "r²SCAN", "program": "dft", "energy_above_hull_meV_per_atom": 0, "magnetic_order": "none"}, "notes_on_the_results": {"notes": ["Another cut of this face gives 1.05 J/m².", "The remaining notes are on the crystal's structure and ground state.", "Spin–orbit coupling takes the ground state's density of states at the Fermi level from 1.05 to 2.10 per eV per atom. So large a change may come from a sharp peak, and is then unreliable."]}, "run_times": {"this_property": ["The learned potential PET-OMat, first guess at the structure, which DFT may not use (2 atoms): 9 s on 4 vCPUs (AMD EPYC).", "The learned potential PET-OMat, screening and relaxations of candidate slabs, 3 runs (at most 112 atoms): from 15 s (1 face) to 46 s (8 faces) on 16 vCPUs, summing to 79 s.", "r²SCAN relaxation in a fixed cell, 4 runs (cell with vacuum): from 17 s (12 atoms, 70 k-points, 4 steps) to 59 s (28 atoms, 28 k-points, 5 steps) on 16 vCPUs (AMD EPYC), summing to 1.9 min.", "r²SCAN relaxation in a fixed cell (8 atoms, 100 k-points, cell with vacuum, 4 steps): 38 s on 4 vCPUs (AMD EPYC).", "r²SCAN single point, 3 runs (cell with vacuum): from 21 s (12 atoms, 165 k-points) to 63 s (28 atoms, 66 k-points) on 16 vCPUs (AMD EPYC), summing to 1.8 min.", "r²SCAN single point, 7 runs: from 12 s (2 atoms, 4,050 k-points) to 78 s (4 atoms, 1,980 k-points) on 4 vCPUs (AMD EPYC), summing to 4.9 min.", "Together these used 1.7 vCPU-hours.", "These runs were for 5 cuts of its faces together."]}}